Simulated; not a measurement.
{"formula": "PdSiSe3", "space_group": "C2/m", "property": "infrared spectrum", "method": {"name": "r²SCAN+rVV10, from the harmonic vibrations at Γ and the Born charges, with the response to a field in r²SCAN", "program": "dft", "known_error": "In our tests of r²SCAN on 200 measured infrared and Raman lines of 41 crystals, half of the frequencies were within 1.6% and nine in ten within 7%, soft ones worst, but no intensity was compared with a measurement."}, "notes": ["By symmetry, the optical modes are 10Ag + 5Bg, seen in Raman spectra alone; and 4Au + 8Bu, seen in infrared spectra alone.", "Only a few kinds of bond are examined in naming a mode's motion, so it may also stretch others.", "The lines are at their harmonic, transverse frequencies. Stability away from Γ wasn't calculated. Intensities are areas, averaged over directions and for a mole of the formula as it's written. A relative one has the largest as 100, and is null where symmetry forbids the line. Brackets give the direction of the field that is absorbed. Only the main shares of the kinetic energy are given.", "The remaining notes are on the crystal's structure and ground state.", "The gap in r²SCAN+rVV10 is typically 20 to 30% too narrow, by our tests."], "structure": {"cell": {"a": 14.609, "b": 3.579, "c": 9.484, "beta": 105.62}, "sites": [["Pd", "4i", 0.1099, 0, 0.4716], ["Si", "4i", 0.4145, 0, 0.1965], ["Se", "4i", 0.1286, 0, 0.9604], ["Se", "4i", 0.3211, 0, 0.3549], ["Se", "4i", 0.4241, 0, 0.7116]], "relaxed_in": "r²SCAN+rVV10", "starting_structure": "a calculated one, made by putting other elements into a structure from the Materials Project or the Crystallography Open Database and relaxing it with the learned potential PET-OMat"}, "values": {"infrared_active_lines": 12, "strongest_line_cm-1": 348, "its_intensity_km_per_mol": 392, "total_intensity_km_per_mol": 779, "highest_polar_longitudinal_frequency_cm-1": 467, "lines": [{"frequency_cm-1": 35, "symmetry": "Ag", "relative_intensity": null, "raman_active": true, "kinetic_energy": "Se 74%, Pd 24%"}, {"frequency_cm-1": 44, "symmetry": "Ag", "relative_intensity": null, "raman_active": true, "kinetic_energy": "Se 79%"}, {"frequency_cm-1": 47, "symmetry": "Bg", "relative_intensity": null, "raman_active": true, "kinetic_energy": "Se 55%, Pd 45%"}, {"frequency_cm-1": 64, "symmetry": "Ag", "relative_intensity": null, "raman_active": true, "kinetic_energy": "Pd 65%, Se 30%"}, {"frequency_cm-1": 77, "symmetry": "Bu (⊥ b)", "relative_intensity": 0, "raman_active": false, "kinetic_energy": "Se 76%, Pd 24%"}, {"frequency_cm-1": 85, "symmetry": "Bg", "relative_intensity": null, "raman_active": true, "kinetic_energy": "Se 76%, Si 23%"}, {"frequency_cm-1": 91, "symmetry": "Au (∥ b)", "relative_intensity": 0, "raman_active": false, "kinetic_energy": "Se 66%, Pd 17%, Si 16%"}, {"frequency_cm-1": 104, "symmetry": "Ag", "relative_intensity": null, "raman_active": true, "kinetic_energy": "Se 80%, Pd 16%"}, {"frequency_cm-1": 112, "symmetry": "Bu (⊥ b)", "relative_intensity": 0, "raman_active": false, "kinetic_energy": "Se 76%"}, {"frequency_cm-1": 114, "symmetry": "Ag", "relative_intensity": null, "raman_active": true, "kinetic_energy": "Se 71%, Pd 19%"}, {"frequency_cm-1": 116, "symmetry": "Bu (⊥ b)", "relative_intensity": 0, "raman_active": false, "kinetic_energy": "Se 49%, Pd 43%"}, {"frequency_cm-1": 174, "symmetry": "Au (∥ b)", "relative_intensity": 0, "raman_active": false, "kinetic_energy": "Se 100%"}, {"frequency_cm-1": 178, "symmetry": "Bg", "relative_intensity": null, "raman_active": true, "kinetic_energy": "Se 99%"}, {"frequency_cm-1": 196, "symmetry": "Ag", "relative_intensity": null, "raman_active": true, "kinetic_energy": "Se 88%"}, {"frequency_cm-1": 197, "symmetry": "Bu (⊥ b)", "relative_intensity": 0, "raman_active": false, "kinetic_energy": "Se 89%"}, {"frequency_cm-1": 202, "symmetry": "Bu (⊥ b)", "relative_intensity": 0, "raman_active": false, "kinetic_energy": "Se 89%"}, {"frequency_cm-1": 230, "symmetry": "Ag", "relative_intensity": null, "raman_active": true, "kinetic_energy": "Se 65%, Pd 34%"}, {"frequency_cm-1": 232, "symmetry": "Ag", "relative_intensity": null, "raman_active": true, "kinetic_energy": "Se 79%, Pd 21%"}, {"frequency_cm-1": 240, "symmetry": "Bu (⊥ b)", "relative_intensity": 3, "raman_active": false, "kinetic_energy": "Se 59%, Pd 41%"}, {"frequency_cm-1": 252, "symmetry": "Bg", "relative_intensity": null, "raman_active": true, "kinetic_energy": "Pd 55%, Se 45%"}, {"frequency_cm-1": 256, "symmetry": "Au (∥ b)", "relative_intensity": 11, "raman_active": false, "kinetic_energy": "Pd 54%, Se 46%"}, {"frequency_cm-1": 348, "symmetry": "Au (∥ b)", "relative_intensity": 100, "raman_active": false, "kinetic_energy": "Si 76%, Se 24%", "motion": "stretches Si–Se"}, {"frequency_cm-1": 349, "symmetry": "Bg", "relative_intensity": null, "raman_active": true, "kinetic_energy": "Si 76%, Se 24%", "motion": "stretches Si–Se"}, {"frequency_cm-1": 416, "symmetry": "Ag", "relative_intensity": null, "raman_active": true, "kinetic_energy": "Si 82%, Se 18%", "motion": "stretches Si–Se"}, {"frequency_cm-1": 444, "symmetry": "Bu (⊥ b)", "relative_intensity": 57, "raman_active": false, "kinetic_energy": "Si 83%, Se 17%", "motion": "stretches Si–Se"}, {"frequency_cm-1": 459, "symmetry": "Bu (⊥ b)", "relative_intensity": 26, "raman_active": false, "kinetic_energy": "Si 82%, Se 17%", "motion": "stretches Si–Se"}, {"frequency_cm-1": 463, "symmetry": "Ag", "relative_intensity": null, "raman_active": true, "kinetic_energy": "Si 83%, Se 17%", "motion": "stretches Si–Se"}]}, "ground_state": {"method": "r²SCAN+rVV10", "program": "dft", "energy_above_hull_meV_per_atom": 0, "magnetic_order": "none"}, "notes_on_the_results": {"notes": ["The Born charges, as means over directions and each element's atoms, are 0.71 for Pd, 2.30 for Si and −1.00 for Se. A line's dipole needn't follow from the mean Born charges, since their principal values run from −0.10 to 1.70 for Pd, from 1.59 to 2.90 for Si and from −2.84 to −0.26 for Se."]}, "run_times": {"this_property": ["r²SCAN+rVV10 finite-difference Γ-point phonons with their ground state (10 atoms, 120 k-points): 1.8 min on 16 vCPUs (AMD EPYC).", "r²SCAN DFPT permittivity and Born charges with their ground state (10 atoms, 120 k-points, further k-points of its own for the field's response): 46 s on 16 vCPUs (AMD EPYC).", "Together these used 41 vCPU-minutes."]}}